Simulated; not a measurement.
{"formula": "ZrPdAu2", "space_group": "Pmmn", "property": "orbital make-up of the electronic states", "method": {"name": "r²SCAN, with Löwdin's projections of the states", "program": "our DFT code", "known_error": "In our tests on 61 crystals, our DFT code and VASP agreed within 0.05 eV on a centre and 1 point on a share nine times in ten, but another choice of orbitals often changes a share by 10 to 60% of itself, and typically moves a centre by 0.1 eV, or by 0.3 for an early metal's d and 0.7 for a metal's p."}, "notes": ["Our DFT code projects the states on free atoms' orbitals, made orthogonal by Löwdin's method, and our own script averages over energy, so counts and shares are approximate.", "A shell's centre is the mean energy of the middle 80% of its filled states, over all its element's atoms, and its marks are the means around their 10% and 90% points. Its count includes its share of the bonds, so a formally empty shell has one too.", "Energies are from the Fermi level, and states are counted down to −12 eV, or −17 for Zr 4d. A shell may have gaps between its marks, so its centre is a mean and needn't be a level. Weight in a distant band can pull a mark far out, and the centre too.", "Densities of states are of both spins, and are converged to about 5%, except beside narrow peaks and in dips. Those at the Fermi level are averaged over about 0.1 eV, so beside a steep edge they take in its tail.", "The rest of the states lies in shells that aren't named, such as most elements' outer s, or in no orbital, as between the atoms. Most metals' empty p shells aren't projected on, so their neighbours' counts and shares take in part of that weight.", "These states are calculated without spin–orbit coupling, which would split Au 5d."], "values": {"filled_shells": {"Zr 4d": {"electrons_per_atom": 3.0, "centre_eV": -3.03, "lower_mark_eV": -6.4, "upper_mark_eV": -0.4}, "Pd 4d": {"electrons_per_atom": 9.3, "centre_eV": -3.19, "lower_mark_eV": -5.5, "upper_mark_eV": -1.9}, "Au 5d": {"electrons_per_atom": 9.6, "centre_eV": -5.07, "lower_mark_eV": -6.4, "upper_mark_eV": -3.0}}, "states_at_the_fermi_level_per_eV_per_atom": 0.43, "mean_states_per_eV_per_atom_in_ranges_from_the_fermi_level": {"−1.5 to 0 eV": 0.42, "−0.3 to 0 eV": 0.49, "0 to 0.3 eV": 0.34, "0 to 1.5 eV": 0.44}, "shares_at_the_fermi_level_percent": {"Zr 4d": 44, "Au 5d": 13, "Pd 4d": 9, "the rest": 34}, "states_at_the_fermi_level_per_eV_per_atom_of_its_element": {"Zr 4d": 0.76, "Pd 4d": 0.15, "Au 5d": 0.12}}, "structure": {"origin_choice": 2, "cell": {"a": 4.838, "b": 5.743, "c": 5.036}, "sites": [["Zr", "2a", 0.25, 0.25, 0.1484], ["Pd", "2b", 0.25, 0.75, 0.1525], ["Au", "4e", 0.25, 0.5037, 0.6592]], "relaxed_in": "r²SCAN", "starting_structure": "a calculated one from the Open Quantum Materials Database"}, "ground_state": {"method": "r²SCAN", "program": "our DFT code", "energy_above_hull_meV_per_atom": 0, "magnetic_order": "none"}, "notes_on_the_results": {"notes": ["Within 1.5 eV of the Fermi level the density of states, per eV and atom and averaged over about 0.1 eV, is highest (0.76) at the upper end of that range. Within 1.5 eV of the Fermi level it is lowest (0.32) at +0.15 eV."]}, "run_times": {"this_property": ["Our DFT code, r²SCAN single point with density of states (8 atoms, 336 k-points, 2,184-point k-mesh for the density of states): 20 s on 16 vCPUs (AMD EPYC)."]}}